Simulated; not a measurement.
{"formula": "Sr2Co2O5", "space_group": "Cc", "property": "relaxed structure and ground state", "method": {"name": "r²SCANh", "program": "dft", "in_general": "The crystal is relaxed with density functional theory in a plane-wave PAW code, using r²SCANh, a hybrid of r²SCAN with a tenth of exact exchange, with spin. DFT starts from a learned potential's guess (PET-MAD or PET-OMat) where that lies near the starting structure, and from the starting structure too where the guess goes far. A few collinear magnetic orders are tried wherever a moment survives, and the relaxation keeps the starting symmetry unless such an order lowers it. All this is at 0 K, for perfectly ordered crystals, without zero-point energy, spin–orbit coupling, a Hubbard U or long-range dispersion forces. Here r²SCAN relaxes each crystal first and searches its magnetic orders. r²SCANh then relaxes it again on a coarser k-mesh, and its energy is corrected to the usual mesh by the change that r²SCAN shows between the two. That leaves an error of about 2 meV per atom in an insulator, and up to 20 in a metal. Where both functionals give a crystal no moments and a gap of over 0.15 eV, and r²SCAN shows that the coarser mesh displaces its structure, that is corrected in the same way.", "caveats": ["The hcp Co that was compared keeps the crystal's symmetry. In our tests in HSE06, a state of its d orbitals with lower symmetry lay up to 0.11 eV per atom below that, though still above fcc Co."]}, "notes": ["The hcp Co that was compared keeps the crystal's symmetry. In our tests in HSE06, a state of its d orbitals with lower symmetry lay up to 0.11 eV per atom below that, though still above fcc Co."], "structure": {"cell": {"a": 16.574, "b": 5.577, "c": 5.449, "beta": 108.98}, "sites": [["Sr", "4a", 0, 0.2384, 0], ["Sr", "4a", 0.2224, 0.2601, 0.2212], ["Co", "4a", 0.1155, 0.2513, 0.6185], ["Co", "4a", 0.3605, 0.1901, 0.829], ["O", "4a", 0.1051, 0.4823, 0.3701], ["O", "4a", 0.1178, 0.0137, 0.8536], ["O", "4a", 0.2506, 0.291, 0.7632], ["O", "4a", 0.3604, 0.1133, 0.4889], ["O", "4a", 0.4672, 0.2963, 0.9839]], "relaxed_in": "r²SCANh", "starting_structure": "a measured one from the Crystallography Open Database", "before_relaxation": {"space_group": "Ima2", "cell": {"a": 15.778, "b": 5.574, "c": 5.47}, "sites": [["Sr", "8c", 0.1116, 0.0102, 0], ["Co", "4a", 0, 0, 0.496], ["Co", "4b", 0.25, 0.563, 0.02], ["O", "4b", 0.25, 0.6284, 0.372], ["O", "8c", 0.0055, 0.7456, 0.249], ["O", "8c", 0.1425, 0.0376, 0.504]]}}, "values": {"volume_Å3_per_atom": 13.23, "density_g_per_cm3": 5.2, "formation_energy_eV_per_atom": -2.18, "band_gap_eV": 2.04, "least_direct_gap_eV": 2.04, "magnetic_order": "antiferromagnetic", "net_spin_moment_μB_per_formula_unit": 0.0, "largest_atomic_spin_moment_μB": 2.85}, "measured": ["Measured at an unlisted temperature, in space group Ima2: a = 15.778 Å, b = 5.574 Å and c = 5.470 Å (Solid State Sciences 10, 1924, 2008; COD 1528661). The relaxed volume is 1.0% smaller. The relaxed crystal is less symmetric than the measured one: its cell's shape differs by strains of up to 0.4%, and its atoms are displaced by up to 0.14 Å."], "notes_on_the_results": {"notes": ["Relaxed Sr₂Co₂O₅: space group Cc, 18 atoms in the primitive cell, 13.23 Å³ per atom, 5.20 g/cm³", "The crystal began in space group Ima2 with 18 atoms in the primitive cell, and lost some of that symmetry.", "Neighbours: Sr1 and Sr2 have 9 O at 2.42 to 3.15 Å [1 more O at 3.61 to 3.65 Å]. Co1 has 6 O (2 at 1.83 to 1.84 and 4 at 2.07 to 2.34 Å, the nearest two 176° apart) [CoO₆ octahedron, uneven bonds, angles 85 to 94°]. Co2 has 4 O (1 at 1.80, 1 at 1.83 and 2 at 1.90 Å) [CoO₄, with angles of 101 to 139°]. O1 and O2 have 2 Co (1 at 1.83 to 1.84 and 1 at 2.07 Å) (170 to 178° apart) and 4 Sr at 2.58 to 2.66 Å. O3 and O5 have 2 Co (1 at 1.80 to 1.83 and 1 at 2.13 to 2.34 Å) and 4 Sr at 2.52 to 3.15 Å. O4 has 2 Co at 1.90 Å (130° apart) and 2 Sr at 2.42 and 2.44 Å. The shortest Sr–Co distance is 3.18 Å, Co–Co 3.45 Å and Sr–Sr 3.49 Å.", "Formation energy: −2.180 eV per atom, from fcc Sr (space group Fm-3m, ferromagnetic in the lowest state that our search found in r²SCANh, unlike the real metal; the moments lower it by about 15 meV per atom), ferromagnetic fcc Co (space group Fm-3m; r²SCANh puts this form 136 meV per atom lower than hcp Co) and O₂ molecules.", "Magnetism: antiferromagnetic, with no net moment. Spins are opposed in all of the Co2–Co2 pairs at 3.45 Å and in all of the Co1–Co2 pairs at 3.86 Å. The spins form (001) layers 1.1 to 1.5 Å apart, two up and two down. The pairs that O bridges at over 140° are Co–O–Co at 3.86 to 3.91 Å (154 to 178°), all opposed; and Co–O–Co at 4.02 Å (152°), all parallel. The moments within atomic spheres, whose radii are about 0.4 of each atom's shortest bond and so grow with it, are Co1 ±2.85, Co2 ±2.75, O2 ±0.15, O1 ±0.14, O3 ±0.14, O5 ±0.30 μB. r²SCAN searched the magnetic orders from 17 collinear starts, and its best with opposed spins was then relaxed in r²SCANh, as were parallel spins. In r²SCANh it lies 215 meV per Co below them, give or take 90 on these k-meshes. Only one of the two has a gap, so they may differ in the state of their orbitals and not just in the coupling of their spins. So that difference isn't given as the energy between orders. In r²SCAN itself, the best order with opposed spins lies 90 meV per Co below parallel spins. The parallel state has little or no gap there.", "r²SCAN had relaxed the crystal to 13.30 Å³ per atom.", "Band gap (r²SCANh): 2.04 eV, direct, at a point near k = (0, 0.5, 0). The conduction bands are as low at a point near k = (1.17, 0.28, −0.25), to within 0.01 eV. On this structure r²SCAN's gap is 0.61 eV, and direct, at a point near k = (1.02, 0.32, −0.24). Here k is in the reciprocal axes of the conventional cell."]}, "run_times": {"this_calculation": ["r²SCAN single point, 6 runs (18 atoms): from 28 s (120 k-points, light settings) to 60 s (72 k-points, spin-polarised, light settings) on 4 vCPUs, summing to 4.4 min.", "r²SCAN single point, 25 runs (spin-polarised): from 12 s (18 atoms, 128 k-points, light settings) to 2.0 min (18 atoms, 120 k-points, light settings) on 16 vCPUs, summing to 16 min.", "r²SCAN relaxation, 4 runs (spin-polarised): from 22 s (18 atoms, 147 k-points, 5 steps) to 96 s (18 atoms, 120 k-points, 7 steps) on 16 vCPUs, summing to 3.7 min.", "r²SCANh single point, 2 runs (18 atoms, 32 k-points, spin-polarised): 55 to 78 s each on 16 vCPUs.", "PBEsol+U single point, 4 runs (18 atoms, spin-polarised): from 12 s (9 k-points) to 19 s (15 k-points) on 4 vCPUs (Intel Xeon), summing to 59 s.", "PBEsol+U search for the lowest filling of the orbitals, 2 runs (18 atoms, spin-polarised, light settings): 20 s (9 k-points) and 4.9 min (15 k-points) on 4 vCPUs (Intel Xeon).", "r²SCANh single point, 3 runs (18 atoms, 32 k-points, spin-polarised): 4.2 to 9.9 min each on 16 vCPUs, summing to 21 min.", "r²SCANh relaxation (18 atoms, 32 k-points, spin-polarised, 5 steps): 3.0 min on 16 vCPUs (Intel Xeon).", "r²SCANh relaxation (18 atoms, 32 k-points, spin-polarised, 5 steps): 12 min on 16 vCPUs (AMD EPYC).", "r²SCAN single point with band energies, 3 runs (18 atoms, 200 k-points, spin-polarised): from 39 s (bands at 30 k-points) to 2.6 min (bands at 276 k-points) on 16 vCPUs, summing to 5.2 min.", "r²SCANh single point with band energies (18 atoms, 32 k-points, bands at 4 k-points, spin-polarised): 1.9 min on 16 vCPUs (Intel Xeon).", "Together these used 18 vCPU-hours."]}}